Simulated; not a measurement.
{"film": "amorphous SiO₂ of low density", "gas": "H₂O", "bond": "Si–O", "reaction": "Si–O + H₂O → Si–OH + H–O", "method": "Plane-wave PAW DFT in VASP 6.6.1, at Γ, in fixed periodic cells with one molecule and no spin. The learned potential PET-MAD, with D3(BJ), proposed paths from each bond's roomiest sides, chose the bonds that DFT repeats, and chose the optimiser's steps. r²SCAN+rVV10 converged every minimum and saddle on its own forces at 400 eV, and relaxed down both sides of each saddle. Vibrations, and the energies that an outcome or a doubt quotes, are also at those settings. The other energies are single points at those structures, at 600 eV and with harder PAW datasets for most non-metals, in r²SCAN+rVV10, r²SCAN, rev-vdW-DF2 and PBE0-D3(BJ), of which the last three may prefer other structures. The top and the products were also tried as a triplet and with opposed spins, in r²SCAN+rVV10.", "cells": "The film is modelled by 5 periodic cells, with no surface, which were chosen from 12 for a low energy and a wide gap. Each was built from chosen groups, with no dangling bond, by Wooten, Winer and Weaire's bond switching on our own rough springs, at a chosen 1.8 g/cm³, so its chemistry is assumed, and a deposited film has more defects. The learned potential PET-MAD-S 1.6 then relaxed each, with or without a brief anneal, and kept whichever of 60 or more local disturbances lowered it, and r²SCAN+rVV10 relaxed it to zero stress. This record uses 3 of them, with their atoms relaxed again in VASP.", "atoms_in_a_cell": {"Si": 36, "O": 72}, "check_against_measurements": "These reactions missed our check against the literature, which is thin, and covers only H₂O and H₂ at Si–O, Ge–O, Si–Si and Si–N. With zero-point energies, r²SCAN+rVV10's lowest energies of reaction were 0.5 to 1.6 eV under four measured enthalpies, in silica, a sodium silicate and amorphous silicon, with one sign right. That mean error of 1.1 eV, or 530% of their size, misses both our first mark of 35% and the looser 0.3 eV that replaced it. Looking afterwards, we found each measured value between our lowest and typical ones, so these quickly made cells' most strained bonds are probably weaker than those that such measurements see. Only two of three measured orders were right, as H₂ came out harder to free from silicon than from its nitride. Two barriers met their mark of 25% on average, which says little: H₂'s release from silicon was 36% too high, and SiO₂'s typical barrier for H₂O matched a value that a model only extrapolates from the growth of cracks.", "known_errors": "In 14 such reactions of small molecules, all four functionals put the top too low against CCSD(T), by 0.16 to 0.23 eV on average (12 to 18%). So their agreement doesn't bound the error, and a rate may be 10³ to 10⁴ times too high at 25 °C, though tunnelling would raise the true one. Their energies of reaction were 0.03 to 0.05 eV off (4 to 8%). At 26 bonds in films, none of them a sulphide or selenide, our second DFT code agreed in r²SCAN+rVV10 to about 0.01 eV (1 to 2%). So did a 2×2×2 mesh, but for In₂O₃ and silicon's Si–Si, where it was 0.05 to 0.08 eV higher (3 to 13%). The search can miss the molecule's lowest pose near a bond, which leaves a barrier too low. The rest is by the learned potential. In a cell twice as wide, tops moved by 0.05 eV on average (3%) and products by 0.08 eV (13%), mostly down. The choice of random bonds leaves a typical value unsure by about 0.2 eV (11% of a top, and 27% of an energy of reaction), and a lowest value depends on these cells' few most strained bonds. In eight cases of silicon's compounds with no metal, a search with twice the effort moved no lowest or median top or energy of reaction by over 0.07 eV (7% of their mean size).", "definitions": "The molecule H–Y splits across one of the film's bonds M–X, to give M–Y and X–H. Here M is Si, X is O, and Y is the molecule's O. Energies over the free gas include the strain of making room in a cell of fixed volume, which a surface would spare, and which can outweigh the bonds' own energies in a dense film or for a large molecule. The molecule reacts alone, inside the film. A second molecule, a surface, a charge or a radical can lower the barrier greatly. Other reactions, as where H goes to an atom that isn't bonded to M, weren't searched, and may be easier or end lower. These products too may lie lower once they have moved further apart. The top is the path's highest saddle, and the barrier counts from the lowest minimum found before it, which is usually the intact molecule near the bond or bound to M. Its way through the film to that minimum isn't included, and may be the slower step. The potential also proposed other forms of the molecule and of the products near the path's two ends, and the ways between those and the path weren't followed. The energy of reaction is that of the products' lowest form found. Where the film relaxed lower once the gas was taken away, energies count from that. Rates are for one bond, by harmonic transition-state theory, with no tunnelling or back reaction. Only the molecule, M, X and X's own H vibrate, none more softly than 60 cm⁻¹. A prefactor goes with the barrier as given, and so holds the zero-point term. The rate at 1 bar is the rate once there times the chance that a molecule is there, in equilibrium with an ideal gas, and free energies have each gas at 1 bar. The film needn't last at these temperatures.", "search": "The cells have 432 such bonds. The potential searched 24 at random, and 24 more whose tops or products were their cell's lowest in a quicker look at the rest. At the random ones it found a saddle at 24. Those counts aren't DFT's.", "summary_eV": {"the lowest top over the free gas": {"r²SCAN+rVV10": 0.39, "r²SCAN": 0.56, "rev-vdW-DF2": 0.44, "PBE0-D3(BJ)": 0.49}, "the barrier at the bond with the lowest top": {"r²SCAN+rVV10": 0.95, "r²SCAN": 0.95, "rev-vdW-DF2": 0.95, "PBE0-D3(BJ)": 0.96}, "the lowest energy of reaction": {"r²SCAN+rVV10": -0.63, "r²SCAN": -0.49, "rev-vdW-DF2": -0.45, "PBE0-D3(BJ)": -0.56}, "a typical top over the free gas": {"r²SCAN+rVV10": 1.28, "r²SCAN": 1.46, "rev-vdW-DF2": 1.29, "PBE0-D3(BJ)": 1.37, "note": "It's over 3 bonds."}, "a typical barrier": {"r²SCAN+rVV10": 1.62, "r²SCAN": 1.64, "rev-vdW-DF2": 1.56, "PBE0-D3(BJ)": 1.65, "note": "It's over 3 bonds."}, "a typical energy of reaction": {"r²SCAN+rVV10": 0.34, "r²SCAN": 0.49, "rev-vdW-DF2": 0.39, "PBE0-D3(BJ)": 0.41, "note": "It's over 3 bonds."}}, "methods_agree_on": {"the sign of the lowest energy of reaction": true, "the sign of a typical energy of reaction": true, "the order of the bonds' tops": true, "the order of their energies of reaction": false}, "bonds": [{"cell": 1, "atoms_M_and_X": [14, 74], "chosen_for": "being typical", "outcome": "The path has one saddle. The barrier counts from another minimum of the molecule's, which lies 0.04 eV under the path's start.", "over_the_free_gas_and_the_bare_film_eV": {"before the top": {"r²SCAN+rVV10": -0.15, "r²SCAN": 0.05, "rev-vdW-DF2": -0.02, "PBE0-D3(BJ)": -0.05}, "top": {"r²SCAN+rVV10": 1.29, "r²SCAN": 1.46, "rev-vdW-DF2": 1.32, "PBE0-D3(BJ)": 1.38}, "products": {"r²SCAN+rVV10": 0.34, "r²SCAN": 0.47, "rev-vdW-DF2": 0.39, "PBE0-D3(BJ)": 0.39}}, "barrier_eV": {"r²SCAN+rVV10": 1.44, "r²SCAN": 1.41, "rev-vdW-DF2": 1.34, "PBE0-D3(BJ)": 1.43}, "r²SCAN+rVV10": {"zero-point_energies_to_add_eV": {"before the top": 0.12, "top": 0.03, "products": 0.09}, "top's_imaginary_wavenumber_with_the_rest_of_the_film_held_per_cm": 186, "bare_film": {"M's_neighbours_Å": "O 1.61, O 1.62, O 1.63, O 1.63", "X's_neighbours_Å": "Si 1.63, Si 1.63", "angles_at_X_from_M_degrees": [136], "distances_Å": {"M–X": 1.63}, "Bader_charges": {"M": 3.26, "X": -1.63}, "gap_at_Γ_eV": {"r²SCAN+rVV10": 6.38, "PBE0-D3(BJ)": 8.32}}, "before the top": {"distances_Å": {"M–X": 1.63, "M–Y": 3.32, "Y–H": 0.97, "X–H": 2.97}, "Bader_charges": {"M": 3.26, "X": -1.63, "Y": -1.27, "H": 0.65}, "Y's_neighbours_Å": "H 0.97, H 0.97", "gap_at_Γ_eV": {"r²SCAN+rVV10": 6.07, "PBE0-D3(BJ)": 8.03}}, "top": {"distances_Å": {"M–X": 1.94, "M–Y": 1.77, "Y–H": 1.39, "X–H": 1.07}, "Bader_charges": {"M": 3.26, "X": -1.54, "Y": -1.41, "H": 0.67}, "gap_at_Γ_eV": {"r²SCAN+rVV10": 5.89, "PBE0-D3(BJ)": 7.85}}, "products": {"distances_Å": {"M–X": 3.6, "M–Y": 1.63, "Y–H": 1.63, "X–H": 0.98}, "Bader_charges": {"M": 3.26, "X": -1.49, "Y": -1.46, "H": 0.68}, "Y's_neighbours_Å": "H 0.97, Si 1.63", "gap_at_Γ_eV": {"r²SCAN+rVV10": 6.18, "PBE0-D3(BJ)": 8.15}}, "atoms_about_M_at_the_top_Å": "Si(M) 0.00 0.00 0.00; O 0.74 -0.73 -1.25; O -1.66 0.03 0.10; O 0.16 -1.22 1.15; O(Y) 0.05 1.60 -0.76; O(X) 1.22 1.11 1.02; H(H) 0.81 1.86 0.37; H -0.76 2.00 -1.12; Si -2.50 1.13 0.90; Si 2.86 1.24 1.22; O -2.63 2.49 0.03; O 3.43 -0.27 1.11; O 3.35 2.26 0.05; O 1.93 3.57 -1.83; O 3.16 1.85 2.68; O -0.45 3.33 -3.10", "rates": {"25 °C": {"log10_prefactor_per_s": 14.1, "log10_rate_once_there_per_s": -10.2, "log10_rate_at_1_bar_per_s": -17.2, "its_range_over_the_methods": [-20.1, -17.2], "free_energy_of_reaction_eV": 0.87}, "400 °C": {"log10_prefactor_per_s": 13.2, "log10_rate_once_there_per_s": 2.5, "log10_rate_at_1_bar_per_s": -5.0, "its_range_over_the_methods": [-6.3, -5.0], "free_energy_of_reaction_eV": 1.46}, "900 °C": {"log10_prefactor_per_s": 13.0, "log10_rate_once_there_per_s": 6.8, "log10_rate_at_1_bar_per_s": -0.7, "its_range_over_the_methods": [-1.4, -0.7], "free_energy_of_reaction_eV": 2.19}}}}, {"cell": 2, "atoms_M_and_X": [33, 89], "chosen_for": "being typical", "outcome": "The path has one saddle. The barrier counts from another minimum of the molecule's, which lies 0.21 eV under the path's start.", "over_the_free_gas_and_the_bare_film_eV": {"before the top": {"r²SCAN+rVV10": -0.4, "r²SCAN": -0.26, "rev-vdW-DF2": -0.37, "PBE0-D3(BJ)": -0.35}, "top": {"r²SCAN+rVV10": 1.18, "r²SCAN": 1.38, "rev-vdW-DF2": 1.13, "PBE0-D3(BJ)": 1.3}, "products": {"r²SCAN+rVV10": 0.34, "r²SCAN": 0.5, "rev-vdW-DF2": 0.27, "PBE0-D3(BJ)": 0.45}}, "barrier_eV": {"r²SCAN+rVV10": 1.58, "r²SCAN": 1.64, "rev-vdW-DF2": 1.5, "PBE0-D3(BJ)": 1.65}, "r²SCAN+rVV10": {"zero-point_energies_to_add_eV": {"before the top": 0.05, "top": 0.02, "products": 0.09}, "top's_imaginary_wavenumber_with_the_rest_of_the_film_held_per_cm": 40, "bare_film": {"M's_neighbours_Å": "O 1.61, O 1.61, O 1.63, O 1.63", "X's_neighbours_Å": "Si 1.61, Si 1.63", "angles_at_X_from_M_degrees": [146], "distances_Å": {"M–X": 1.61}, "Bader_charges": {"M": 3.26, "X": -1.64}, "gap_at_Γ_eV": {"r²SCAN+rVV10": 6.31, "PBE0-D3(BJ)": 8.24}}, "before the top": {"distances_Å": {"M–X": 1.61, "M–Y": 3.77, "Y–H": 0.97, "X–H": 5.28}, "Bader_charges": {"M": 3.26, "X": -1.64, "Y": -1.22, "H": 0.61}, "Y's_neighbours_Å": "H 0.97, H 0.97", "gap_at_Γ_eV": {"r²SCAN+rVV10": 5.65, "PBE0-D3(BJ)": 7.71}}, "top": {"distances_Å": {"M–X": 1.87, "M–Y": 1.78, "Y–H": 1.45, "X–H": 1.06}, "Bader_charges": {"M": 3.27, "X": -1.56, "Y": -1.38, "H": 0.68}, "gap_at_Γ_eV": {"r²SCAN+rVV10": 5.75, "PBE0-D3(BJ)": 7.69}}, "products": {"distances_Å": {"M–X": 3.47, "M–Y": 1.63, "Y–H": 1.69, "X–H": 0.98}, "Bader_charges": {"M": 3.25, "X": -1.49, "Y": -1.45, "H": 0.68}, "Y's_neighbours_Å": "H 0.97, Si 1.63", "gap_at_Γ_eV": {"r²SCAN+rVV10": 6.24, "PBE0-D3(BJ)": 8.19}}, "atoms_about_M_at_the_top_Å": "Si(M) 0.00 0.00 0.00; O -0.28 1.59 -0.33; O 1.59 -0.37 -0.27; O 0.11 0.14 1.67; O(Y) -0.52 -0.52 -1.62; O(X) -1.32 -1.30 0.25; H(H) -1.28 -1.43 -0.80; H 0.17 -0.70 -2.26; Si 0.80 2.72 -0.70; Si 2.85 0.62 -0.44; Si -2.25 -2.30 1.22; O -1.45 -2.53 2.57; O -1.32 -3.40 -1.97; O -3.73 -1.70 1.41; O -2.48 -3.62 0.36", "rates": {"25 °C": {"log10_prefactor_per_s": 11.7, "log10_rate_once_there_per_s": -15.0, "log10_rate_at_1_bar_per_s": -15.3, "its_range_over_the_methods": [-18.5, -14.4], "free_energy_of_reaction_eV": 0.85}, "400 °C": {"log10_prefactor_per_s": 11.0, "log10_rate_once_there_per_s": -0.8, "log10_rate_at_1_bar_per_s": -4.0, "its_range_over_the_methods": [-5.5, -3.7], "free_energy_of_reaction_eV": 1.42}, "900 °C": {"log10_prefactor_per_s": 10.8, "log10_rate_once_there_per_s": 4.0, "log10_rate_at_1_bar_per_s": 0.0, "its_range_over_the_methods": [-0.9, 0.1], "free_energy_of_reaction_eV": 2.13}}}}, {"cell": 2, "atoms_M_and_X": [34, 60], "chosen_for": "a low top", "outcome": "The path has one saddle. The products' lowest form is 0.12 eV under the path's own end.", "over_the_free_gas_and_the_bare_film_eV": {"before the top": {"r²SCAN+rVV10": -0.56, "r²SCAN": -0.39, "rev-vdW-DF2": -0.5, "PBE0-D3(BJ)": -0.48}, "top": {"r²SCAN+rVV10": 0.39, "r²SCAN": 0.56, "rev-vdW-DF2": 0.44, "PBE0-D3(BJ)": 0.49}, "products": {"r²SCAN+rVV10": -0.32, "r²SCAN": -0.17, "rev-vdW-DF2": -0.25, "PBE0-D3(BJ)": -0.22}}, "barrier_eV": {"r²SCAN+rVV10": 0.95, "r²SCAN": 0.95, "rev-vdW-DF2": 0.95, "PBE0-D3(BJ)": 0.96}, "r²SCAN+rVV10": {"zero-point_energies_to_add_eV": {"before the top": 0.11, "top": -0.01, "products": 0.11}, "top's_imaginary_wavenumber_with_the_rest_of_the_film_held_per_cm": 801, "bare_film": {"M's_neighbours_Å": "O 1.62, O 1.63, O 1.63, O 1.64", "X's_neighbours_Å": "Si 1.63, Si 1.64", "angles_at_X_from_M_degrees": [125], "distances_Å": {"M–X": 1.63}, "Bader_charges": {"M": 3.26, "X": -1.63}, "gap_at_Γ_eV": {"r²SCAN+rVV10": 6.31, "PBE0-D3(BJ)": 8.24}}, "before the top": {"distances_Å": {"M–X": 1.66, "M–Y": 2.17, "Y–H": 0.97, "X–H": 2.68}, "Bader_charges": {"M": 3.26, "X": -1.63, "Y": -1.28, "H": 0.64}, "Y's_neighbours_Å": "H 0.97, H 0.98", "gap_at_Γ_eV": {"r²SCAN+rVV10": 5.86, "PBE0-D3(BJ)": 7.83}}, "top": {"distances_Å": {"M–X": 1.91, "M–Y": 1.77, "Y–H": 1.26, "X–H": 1.15}, "Bader_charges": {"M": 3.26, "X": -1.55, "Y": -1.39, "H": 0.66}, "gap_at_Γ_eV": {"r²SCAN+rVV10": 5.93, "PBE0-D3(BJ)": 7.89}}, "products": {"distances_Å": {"M–X": 2.81, "M–Y": 1.61, "Y–H": 2.76, "X–H": 0.97}, "Bader_charges": {"M": 3.26, "X": -1.45, "Y": -1.45, "H": 0.64}, "Y's_neighbours_Å": "H 0.96, Si 1.61", "gap_at_Γ_eV": {"r²SCAN+rVV10": 6.33, "PBE0-D3(BJ)": 8.29}}, "atoms_about_M_at_the_top_Å": "Si(M) 0.00 0.00 0.00; O -1.42 0.17 0.82; O 0.58 -1.43 0.60; O -0.15 -0.53 -1.58; O(Y) 0.25 1.67 -0.51; O(X) 1.20 0.82 1.23; H(H) 1.00 1.69 0.50; H 0.53 1.93 -1.40; Si -2.78 -0.65 0.61; Si 1.98 -2.18 0.41; Si 1.28 0.74 2.87; O 0.62 -0.62 3.41; O 0.49 2.03 3.39; O 2.83 0.78 3.32; O 1.25 4.17 -1.65", "rates": {"25 °C": {"log10_prefactor_per_s": 14.6, "log10_rate_once_there_per_s": -1.4, "log10_rate_at_1_bar_per_s": -1.7, "its_range_over_the_methods": [-4.1, -1.7], "free_energy_of_reaction_eV": 0.23}, "400 °C": {"log10_prefactor_per_s": 13.5, "log10_rate_once_there_per_s": 6.4, "log10_rate_at_1_bar_per_s": 2.1, "its_range_over_the_methods": [0.9, 2.1], "free_energy_of_reaction_eV": 0.83}, "900 °C": {"log10_prefactor_per_s": 13.2, "log10_rate_once_there_per_s": 9.1, "log10_rate_at_1_bar_per_s": 3.5, "its_range_over_the_methods": [2.8, 3.5], "free_energy_of_reaction_eV": 1.58}}}}, {"cell": 2, "atoms_M_and_X": [34, 86], "chosen_for": "a low top and low products", "outcome": "The path has one saddle. The barrier counts from another minimum of the molecule's, which lies 0.14 eV under the path's start.", "over_the_free_gas_and_the_bare_film_eV": {"before the top": {"r²SCAN+rVV10": -0.56, "r²SCAN": -0.39, "rev-vdW-DF2": -0.5, "PBE0-D3(BJ)": -0.48}, "top": {"r²SCAN+rVV10": 0.46, "r²SCAN": 0.62, "rev-vdW-DF2": 0.49, "PBE0-D3(BJ)": 0.57}, "products": {"r²SCAN+rVV10": -0.63, "r²SCAN": -0.49, "rev-vdW-DF2": -0.45, "PBE0-D3(BJ)": -0.56}}, "barrier_eV": {"r²SCAN+rVV10": 1.02, "r²SCAN": 1.01, "rev-vdW-DF2": 0.99, "PBE0-D3(BJ)": 1.04}, "r²SCAN+rVV10": {"zero-point_energies_to_add_eV": {"before the top": 0.11, "top": 0.0, "products": 0.11}, "top's_imaginary_wavenumber_with_the_rest_of_the_film_held_per_cm": 582, "bare_film": {"M's_neighbours_Å": "O 1.62, O 1.63, O 1.63, O 1.64", "X's_neighbours_Å": "Si 1.63, Si 1.64", "angles_at_X_from_M_degrees": [160], "distances_Å": {"M–X": 1.63}, "Bader_charges": {"M": 3.26, "X": -1.64}, "gap_at_Γ_eV": {"r²SCAN+rVV10": 6.31, "PBE0-D3(BJ)": 8.24}}, "before the top": {"distances_Å": {"M–X": 1.66, "M–Y": 2.16, "Y–H": 0.97, "X–H": 3.4}, "Bader_charges": {"M": 3.26, "X": -1.63, "Y": -1.29, "H": 0.65}, "Y's_neighbours_Å": "H 0.97, H 0.98", "gap_at_Γ_eV": {"r²SCAN+rVV10": 5.86, "PBE0-D3(BJ)": 7.82}}, "top": {"distances_Å": {"M–X": 2.05, "M–Y": 1.76, "Y–H": 1.17, "X–H": 1.23}, "Bader_charges": {"M": 3.25, "X": -1.54, "Y": -1.39, "H": 0.65}, "gap_at_Γ_eV": {"r²SCAN+rVV10": 6.02, "PBE0-D3(BJ)": 7.97}}, "products": {"distances_Å": {"M–X": 3.29, "M–Y": 1.62, "Y–H": 1.72, "X–H": 0.98}, "Bader_charges": {"M": 3.26, "X": -1.47, "Y": -1.46, "H": 0.65}, "Y's_neighbours_Å": "H 0.97, Si 1.62", "gap_at_Γ_eV": {"r²SCAN+rVV10": 6.16, "PBE0-D3(BJ)": 8.12}}, "atoms_about_M_at_the_top_Å": "Si(M) 0.00 0.00 0.00; O -1.50 0.02 0.65; O 0.51 -1.55 0.20; O 1.09 0.69 1.04; O(Y) -0.01 1.45 -0.99; H(H) -0.10 0.73 -1.90; O(X) -0.27 -0.48 -1.98; H 0.66 2.16 -0.94; Si -2.82 -0.85 0.36; Si 1.23 0.57 2.64; O -2.49 -1.83 -0.89; Si -0.77 -0.90 -3.46; O -0.92 0.52 -4.26; O -2.17 -1.69 -3.49; O 1.22 3.91 -1.84; O 0.30 -1.80 -4.28; O 0.85 2.48 -3.95", "rates": {"25 °C": {"log10_prefactor_per_s": 14.5, "log10_rate_once_there_per_s": -2.8, "log10_rate_at_1_bar_per_s": -3.0, "its_range_over_the_methods": [-5.3, -3.0], "free_energy_of_reaction_eV": -0.07}, "400 °C": {"log10_prefactor_per_s": 13.4, "log10_rate_once_there_per_s": 5.8, "log10_rate_at_1_bar_per_s": 1.5, "its_range_over_the_methods": [0.3, 1.5], "free_energy_of_reaction_eV": 0.53}, "900 °C": {"log10_prefactor_per_s": 13.1, "log10_rate_once_there_per_s": 8.7, "log10_rate_at_1_bar_per_s": 3.1, "its_range_over_the_methods": [2.4, 3.1], "free_energy_of_reaction_eV": 1.29}}}}, {"cell": 3, "atoms_M_and_X": [33, 96], "chosen_for": "being typical", "outcome": "The path has one saddle.", "over_the_free_gas_and_the_bare_film_eV": {"before the top": {"r²SCAN+rVV10": -0.48, "r²SCAN": -0.33, "rev-vdW-DF2": -0.43, "PBE0-D3(BJ)": -0.44}, "top": {"r²SCAN+rVV10": 1.36, "r²SCAN": 1.54, "rev-vdW-DF2": 1.42, "PBE0-D3(BJ)": 1.43}, "products": {"r²SCAN+rVV10": 0.33, "r²SCAN": 0.51, "rev-vdW-DF2": 0.5, "PBE0-D3(BJ)": 0.38}}, "barrier_eV": {"r²SCAN+rVV10": 1.84, "r²SCAN": 1.86, "rev-vdW-DF2": 1.85, "PBE0-D3(BJ)": 1.87}, "r²SCAN+rVV10": {"zero-point_energies_to_add_eV": {"before the top": 0.05, "top": 0.03, "products": 0.14}, "top's_imaginary_wavenumber_with_the_rest_of_the_film_held_per_cm": 228, "bare_film": {"M's_neighbours_Å": "O 1.62, O 1.62, O 1.63, O 1.63", "X's_neighbours_Å": "Si 1.62, Si 1.63", "angles_at_X_from_M_degrees": [127], "distances_Å": {"M–X": 1.63}, "Bader_charges": {"M": 3.26, "X": -1.62}, "gap_at_Γ_eV": {"r²SCAN+rVV10": 6.31, "PBE0-D3(BJ)": 8.21}}, "before the top": {"distances_Å": {"M–X": 1.63, "M–Y": 4.31, "Y–H": 0.97, "X–H": 2.32}, "Bader_charges": {"M": 3.26, "X": -1.62, "Y": -1.23, "H": 0.61}, "Y's_neighbours_Å": "H 0.97, H 0.97", "gap_at_Γ_eV": {"r²SCAN+rVV10": 5.74, "PBE0-D3(BJ)": 7.76}}, "top": {"distances_Å": {"M–X": 1.89, "M–Y": 1.78, "Y–H": 1.37, "X–H": 1.08}, "Bader_charges": {"M": 3.26, "X": -1.54, "Y": -1.42, "H": 0.68}, "gap_at_Γ_eV": {"r²SCAN+rVV10": 5.97, "PBE0-D3(BJ)": 7.89}}, "products": {"distances_Å": {"M–X": 3.69, "M–Y": 1.66, "Y–H": 3.21, "X–H": 0.97}, "Bader_charges": {"M": 3.26, "X": -1.46, "Y": -1.49, "H": 0.65}, "Y's_neighbours_Å": "H 0.97, Si 1.66, Si 2.00", "other_bonds_changed": {"made": {"Si–O(Y)": 1}}, "gap_at_Γ_eV": {"r²SCAN+rVV10": 6.08, "PBE0-D3(BJ)": 8.0}}, "atoms_about_M_at_the_top_Å": "Si(M) 0.00 0.00 0.00; O 1.39 -0.88 -0.08; O -1.35 -0.94 0.04; O -0.05 0.39 -1.62; O(Y) 0.29 0.22 1.75; O(X) -0.49 1.77 0.46; H(H) -0.08 1.49 1.42; H 1.06 -0.22 2.14; Si -1.25 -2.47 0.52; Si -1.93 2.54 0.34; O -1.00 -2.38 2.11; O -2.57 2.01 -1.02; O -2.84 2.24 1.62; O 1.35 -2.00 3.26; O -1.65 4.13 0.18", "rates": {"25 °C": {"log10_prefactor_per_s": 11.4, "log10_rate_once_there_per_s": -19.8, "log10_rate_at_1_bar_per_s": -19.8, "its_range_over_the_methods": [-21.4, -19.8], "free_energy_of_reaction_eV": 0.92}, "400 °C": {"log10_prefactor_per_s": 10.7, "log10_rate_once_there_per_s": -3.2, "log10_rate_at_1_bar_per_s": -5.6, "its_range_over_the_methods": [-6.9, -5.6], "free_energy_of_reaction_eV": 1.55}, "900 °C": {"log10_prefactor_per_s": 10.4, "log10_rate_once_there_per_s": 2.5, "log10_rate_at_1_bar_per_s": -1.0, "its_range_over_the_methods": [-1.8, -1.0], "free_energy_of_reaction_eV": 2.35}}}}], "run_times": ["r²SCAN+rVV10 relaxation of the film alone, in VASP, 3 runs (108 atoms): 182 to 308 s each on 16 vCPUs (AMD EPYC).", "a search for the reaction's paths with the learned potential PET-MAD and D3(BJ), 3 runs (111 atoms): 3,918 to 5,648 s each on 8 vCPUs (AMD EPYC).", "r²SCAN+rVV10 search for the saddle and its two sides, in VASP, with the learned potential PET-MAD choosing the steps, 5 runs (111 atoms): 2,071 to 2,399 s each on 16 vCPUs (AMD EPYC, Intel Xeon).", "r²SCAN+rVV10 relaxation of the products, in VASP, with the learned potential PET-MAD choosing the steps, 5 runs (111 atoms): 206 to 322 s each on 16 vCPUs (AMD EPYC, Intel Xeon).", "single points in r²SCAN+rVV10, then rev-vdW-DF2, then r²SCAN, then PBE0-D3(BJ), in VASP, 19 runs (3 to 111 atoms): 158 to 2,115 s each on 16 vCPUs (AMD EPYC, Intel Xeon).", "r²SCAN+rVV10 vibrations of the reacting atoms, by finite differences, in VASP, 20 runs (108 to 111 atoms): 594 to 3,256 s each on 16 vCPUs (AMD EPYC, Intel Xeon).", "r²SCAN+rVV10 single points with no spin, opposed spins and as a triplet, in VASP, 10 runs (111 atoms): 470 to 1,105 s each on 16 vCPUs (AMD EPYC, Intel Xeon).", "r²SCAN+rVV10 relaxation of the film once the gas is taken out, in VASP, with the learned potential PET-MAD choosing the steps, 5 runs (108 atoms): 260 to 484 s each on 16 vCPUs (AMD EPYC, Intel Xeon).", "r²SCAN+rVV10 relaxation and vibrations of the free gas, in VASP (3 atoms): 507 s on 16 vCPUs (Intel Xeon)."]}